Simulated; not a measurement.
{"formula": "Sc4Mg3Al", "space_group": "R-3m", "property": "optical response and colour of a metal", "method": {"name": "r²SCAN", "program": "dft", "known_error": "In our tests on 21 metals, its reflectance near 633 nm missed the measured one by 4 percentage points in the median, but by 19 to 28 in copper, TiN and AuAl₂, and in an earlier test by 38 in VN."}, "notes": ["The spectrum is that of independent particles, without local fields or spin–orbit coupling. The free electrons' damping isn't calculated, but taken as 0.1 eV. The transitions between bands are smeared by 0.1 eV, and their lifetimes, which would smooth peaks and dips, are left out.", "A reflectance is a flat surface's at normal incidence, and the colour is that of its mirror reflection in daylight. They and ε are means over polarisations. The film is free-standing and has that mean ε, and the sunlight is AM1.5G. The sphere is far smaller than the wavelength, and a value for a range is a mean over photon energy. The dip is the lowest clear local minimum from 390 to 750 nm, and its place is only rough.", "The lowest plasmon is taken as the first energy at which ε₁ rises through zero with an ε₂ under 2, or under 5 if that zero is sharp. The strongest peak of energy loss can lie far higher. Over 8 eV ε₁ often grazes zero, so the plasmon can be many eV wide, and another zero could have counted. Its energy hasn't been tested against measurement."], "values": {"unscreened_plasma_energy_of_free_electrons_eV": 3.08, "least_unscreened_plasma_energy_over_polarisations_eV": 2.91, "polarisation_of_plasmon_and_onset": "none, as they are those of the mean ε", "lowest_plasmon_eV": 12.57, "interband_onset_eV": null, "reflectance_percent": {"450 nm": 56, "550 nm": 55, "633 nm": 57, "650 nm": 57}, "permittivity_at_633_nm": {"ε1": -3.9, "ε2": 19}, "dip_in_reflectance": {"wavelength_nm": 560, "reflectance_percent": 55}, "interband_ε2": {"0.5 eV": 30, "0.75 eV": 22, "1 eV": 19, "1.25 eV": 26, "1.5 eV": 27, "2 eV": 18, "3 eV": 7.8, "5 eV": 8.0}, "plasmonic_quality_−ε1/ε2_at_633_nm": 0.21, "colour_CIELAB": {"L*": 80, "a*": 0, "b*": -1, "C*": 1}, "sunlight_absorbed_by_an_opaque_piece_percent": 43, "daylight_through_a_10_nm_film_percent": 26, "width_of_hyperbolic_range_eV": 0.0, "absorption_of_a_small_sphere_in_water_um2_per_um3": {"400 to 700 nm": 21, "700 to 1350 nm": 5.6}, "mean_interband_ε2_from_800_to_2500_nm": 23}, "structure": {"cell": {"a": 4.995, "c": 24.479}, "sites": [["Sc", "6c", 0, 0, 0.1282], ["Sc", "6c", 0, 0, 0.3786], ["Mg", "3a", 0, 0, 0], ["Mg", "6c", 0, 0, 0.2527], ["Al", "3b", 0, 0, 0.5]], "relaxed_in": "r²SCAN", "starting_structure": "a guess, made by putting other elements into a known structure and scaling its cell"}, "ground_state": {"method": "r²SCAN", "program": "dft", "energy_above_hull_meV_per_atom": 7, "magnetic_order": "none"}, "notes_on_the_results": {"notes": ["The free electrons' plasma energy is 3.08 eV (3.2 across c and 2.9 along c). The mean ε₁ first rises through zero at 0.95 eV, but with an ε₂ of 21 that is too damped to count as a plasmon. The lowest zero that is sharp, or has little loss, is the plasmon at 12.57 eV.", "Up to 8 eV, the mean ε₂ of the transitions between bands has local peaks of 28 at 1.4 eV and 12 at 5.6 eV. It is already over 1 at 0.3 eV, the lowest energy that is looked at, so no onset is given. A clear window, in which it stays under 1 just above the plasmon, is looked for only where the plasmon lies under 5 eV.", "Between 0.5 and 5 eV, a small sphere of it in water absorbs with its most prominent peak at 3.68 eV, where its cross-section for each volume is 71 μm² per μm³ and ε is −2.0 + 5.1i for the polarisation that absorbs most. The sphere's plasmon needs ε₁ near −3.5 and a small ε₂.", "From 1.46 eV to 1.74 eV, ε₁ is negative for one polarisation and positive for another, and that is the widest of several such stretches. But to count as hyperbolic it has to be larger in size than ε₂ in both, and no such range is 0.05 eV wide. Within that stretch it comes nearest at 1.52 eV, where ε is −2.6 + 28i across c and 2.0 + 24i along c."]}, "run_times": {"this_property": ["r²SCAN single point with independent-particle optics (8 atoms, 392 k-points, 111 bands, k·p interpolation between the k-points): 38 s on 4 vCPUs (AMD EPYC)."]}}